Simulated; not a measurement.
{"formula": "Ca2MnH6", "space_group": "Fm-3m", "property": "band gap", "method": {"name": "HSE06, without phonons or spin–orbit coupling", "program": "dft", "known_error": "In our tests on 44 magnetic insulators of 3d metals, HSE06 missed the measured gap, mostly an edge of absorption, by 0.7 eV on average, and was usually too wide."}, "notes": ["Whether the gap is direct is judged in the zone of the magnetic cell, which is twice as large as the crystal's primitive cell and folds its bands.", "HSE06 can hold up moments and open a false gap in a compound that is really a metal, as many with one d electron or a mixed valence are.", "The remaining notes are on the crystal's structure and ground state.", "r²SCAN can choose the wrong magnetic order, or give one to a crystal that really has none."], "caution": "The crystal's structure or ground state is in some doubt; see the notes after the results.", "values": {"band_gap_eV": 2.14, "gap_type": "direct", "least_direct_gap_eV": 2.14, "sizes_of_the_largest_moments_within_atomic_spheres_μB": {"Mn": 0.78}}, "structure": {"cell": {"a": 7.077}, "sites": [["Ca", "8c", 0.25, 0.25, 0.25], ["Mn", "4a", 0, 0, 0], ["H", "24e", 0.2331, 0, 0]], "relaxed_in": "r²SCAN", "starting_structure": "a calculated one, made by putting other elements into a structure from the Materials Project or the Crystallography Open Database and relaxing it with the learned potential PET-OMat"}, "ground_state": {"method": "r²SCAN", "program": "dft", "energy_above_hull_meV_per_atom": 0, "band_gap_eV": 0.56, "magnetic_order": "antiferromagnetic"}, "notes_on_the_results": {"notes": ["The remaining notes are on the crystal's structure and ground state.", "In its magnetic order, a distortion strains the crystal by up to 2.1% and shifts atoms by up to 0.04 Å, which is averaged out in the structure that is given."]}, "run_times": {"this_property": ["HSE06 single point with band energies (18 atoms, 75 k-points, bands at 5 k-points, spin-polarised): 19 s on 16 vCPUs (AMD EPYC)."]}}